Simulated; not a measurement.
{"formula": "PbLaCoSbO6", "space_group": "Pc", "property": "Bader charges", "method": {"name": "r²SCAN+U (U = 2.3 eV on Co), with Bader's analysis of the density", "program": "our DFT code", "known_error": "In our tests on over 100 crystals, our DFT code's and VASP's mean charges of an element differed by 0.01 e in the median, and by about 0.3 e at most, in perchlorates, where our DFT code's match a calculation with all the electrons."}, "notes": ["A Bader charge is not an oxidation state: in a salt it's usually smaller, and in an alloy it also counts how the atoms share the space.", "Our own script averages the atoms' charges, and gives any maximum of the density on a bond between two like atoms of a non-metal or metalloid to those atoms.", "The values leave out spin–orbit coupling.", "The remaining notes are on the crystal's structure and ground state.", "In our tests on oxides, the gap in r²SCAN with a U missed measured ones by 0.5 eV on average, and was about as often too wide as too narrow.", "r²SCAN+U can choose the wrong magnetic order, or give one to a crystal that really has none."], "structure": {"cell": {"a": 5.686, "b": 5.712, "c": 9.817, "beta": 125.41}, "sites": [["Pb", "2a", 0, 0.2308, 0], ["La", "2a", 0.4866, 0.29, 0.5015], ["Co", "2a", 0.2456, 0.2443, 0.7515], ["Sb", "2a", 0.7479, 0.2453, 0.2532], ["O", "2a", 0.0024, 0.4831, 0.7923], ["O", "2a", 0.0705, 0.0442, 0.2973], ["O", "2a", 0.4459, 0.4666, 0.2177], ["O", "2a", 0.5074, 0.0344, 0.7103], ["O", "2a", 0.5704, 0.2721, 0.0099], ["O", "2a", 0.9035, 0.2406, 0.4948]], "relaxed_in": "r²SCAN+U (U = 2.3 eV on Co)", "starting_structure": "a calculated one from the Alexandria database"}, "values": {"mean_charges_e": {"Pb": 1.41, "La": 2.19, "Co": 1.44, "Sb": 3.02, "O": -1.34}, "mean_basin_volumes_Å3": {"Pb": 19.0, "La": 18.0, "Co": 9.0, "Sb": 8.7, "O": 12.5}}, "ground_state": {"method": "r²SCAN+U", "program": "our DFT code", "energy_above_hull_meV_per_atom": 13, "magnetic_order": "antiferromagnetic"}, "run_times": {"this_property": ["Our DFT code, r²SCAN+U single point with Bader charges (40 atoms, 96 k-points, spin-polarised): 4.6 min on 16 vCPUs (Intel Xeon)."]}}